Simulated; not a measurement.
{"material": "amorphous SiO₂/largely crystalline HfO₂ with an oxide layer of 75% Ce and 25% Eu", "family": "dipole layers between amorphous silica and largely crystalline hafnia", "design": {"dopant": "Eu", "codopant": "Ce", "share": 75}, "added_cations_1e14_per_cm2": {"Ce": 5.44, "Eu": 1.81}, "method": "Learned potentials made this structure. NEP89 quenched the two films, and PET-MAD relaxed them, and then, with every mass set to 25 u, melted the middle of the stack at 5000 K, held it at 3200 K for 4.5 ps, cooled it to 1400 K in 9 ps and then to 100 K, and relaxed it. r²SCAN in VASP at 420 eV (PAW, Γ point, dipole correction) then relaxed it for up to 12 steps, towards 0.12 eV/Å. Atoms tagged 0 stayed where the potentials put them, and those tagged 2 moved as one body. A threshold shift is the vacuum step of a blank, which is the same stack with a layer of HfO₂, less this stack's. The learned potential is poor for open 4f shells, so it melted Y in place of Eu, and only the DFT relaxation tells the two apart. There Eu is trivalent, with its 4f electrons held in the core, so their levels are left out of the gap. Our DFT code has no PAW file of Eu, Gd or Yb with 4f in the core, so VASP calculated these cells. The undoped ones are our DFT code's.", "check_against_measurements": "This method missed its check: for six elements, differences between mean shifts were 0.32 V off, where 0.25 was allowed and predicting no change gives 0.44. That supports a large change's direction, and not its size. The other quantities are unchecked. No measured shift was compared for Ce. No measured shift was compared for Eu.", "limits": "There is no silicon channel, gate metal or fixed charge, and the layer was put at the interface by hand. The potentials have no explicit long-range electrostatics. PET-MAD's energies favour large dipoles more than r²SCAN's do, so it probably exaggerates differences between layers. The slab's free faces can set its gap. The melt's height is fixed by an assumed volume for each oxide, which the added thickness mostly repeats.", "note": "This is one small glass. Its step scatters from glass to glass by 0.6 to 1.2 V, depending on the layer, so only the mean of many is a prediction. A state's shares are of its weight inside VASP's PAW spheres, and another division would give other shares.", "zero_of_the_shifts": "The blank only adds HfO₂ to HfO₂, which should shift nothing, yet its vacuum step lies 0.26 ± 0.05 V from that of the stack with no layer, for an unknown cause. So the zero of these shifts is unsure by about that much, and those from the blank were mostly more negative than the measured ones.", "threshold_shift_of_all_cells_V": {"mean": -0.483, "standard_error": 0.062, "cells": 123, "mean_from_the_stack_with_no_layer": -0.203}, "left_out_of_the_mean_because": "the gap was under 0.2 eV", "r2SCAN": {"vacuum_step_hafnia_less_silica_eV": -1.467, "slab_gap_eV": 0.071, "highest_filled_state_shares": {"O": 0.93, "Si": 0.02, "Hf": 0.0, "Ce": 0.05, "Eu": 0.0}, "lowest_empty_state_shares": {"O": 0.01, "Si": 0.0, "Hf": 0.0, "Ce": 0.99, "Eu": 0.0}, "threshold_shift_V": 0.172, "largest_force_left_eV_per_angstrom": 0.96, "dopants": {"Ce": {"effective_coordination_number": 4.97, "oxygen_bond_angstrom": 2.226, "share_of_its_oxygens_on_Si": 0.36, "share_of_its_oxygens_on_Hf": 0.6}, "Eu": {"effective_coordination_number": 6.25, "oxygen_bond_angstrom": 2.342, "share_of_its_oxygens_on_Si": 0.18, "share_of_its_oxygens_on_Hf": 0.82}}, "Si_O_Si_bridges": 42, "oxygens_on_one_Si": 12, "O_O_bonds": 0}, "structure_from_the_learned_potentials": {"cell_angstrom": [10.5, 10.5, 30.0], "elements": "O O Si O O O O Si O O O Si O O O Si O Si Si O O O O O O O Si O Si Si O O O Si O O Si O Si O Si O O O O Si O O Si O Si O O O O Si O O Si O O Si Si O O Si Si O Si Si O O O O Hf O O O O O O O O O Hf Hf O Hf Hf O O Hf O Hf O O O Hf O Hf Hf O O O O O O Hf Hf O O O Hf Hf O O Hf O Hf O O Hf O O O Hf O O O O Hf Hf O Hf O O O Hf O O O O Hf Hf O O Ce Ce Eu O O O O O O Ce Eu O O Ce O O O O Ce Ce O", "tags": "10001001100001100100101100100110101011111001100111110011100001001111001122121112221222121112211211212121222122111212121122221221111222112111212111111111111111111111111", "positions_angstrom": [[6.276, 9.046, 10.15], [10.329, 9.98, 5.685], [3.38, 1.358, 6.388], [6.757, 5.049, 8.582], [0.896, 9.391, 10.059], [6.169, 8.656, 5.885], [4.841, 9.188, 8.067], [2.937, 7.599, 13.175], [5.167, 1.026, 14.918], [3.032, 5.545, 5.46], [8.821, 7.913, 5.761], [7.364, 7.682, 6.428], [7.902, 3.769, 6.613], [7.909, 7.083, 10.571], [3.037, 3.039, 17.034], [0.332, 0.782, 6.503], [10.494, 8.426, 7.793], [4.108, 2.1, 9.375], [10.331, 9.633, 8.882], [9.469, 2.91, 8.609], [8.369, 4.843, 15.13], [4.723, 3.605, 9.209], [6.303, 4.859, 10.974], [5.019, 0.857, 9.852], [10.488, 4.592, 6.905], [1.016, 7.548, 5.494], [10.054, 3.68, 9.907], [3.54, 8.05, 6.122], [9.413, 3.357, 7.048], [7.786, 5.588, 11.195], [5.025, 7.152, 18.555], [0.295, 0.471, 8.107], [2.86, 2.496, 10.337], [10.304, 8.426, 6.163], [7.822, 5.631, 12.815], [1.853, 0.997, 6.068], [2.109, 9.642, 11.078], [4.929, 2.439, 12.48], [2.671, 3.352, 15.475], [9.006, 4.664, 10.661], [5.262, 2.369, 14.059], [9.912, 2.078, 6.181], [6.963, 6.157, 6.125], [7.145, 2.554, 9.753], [0.804, 4.64, 9.383], [3.625, 4.202, 6.226], [1.872, 6.428, 7.625], [2.049, 8.571, 12.255], [7.631, 8.344, 9.559], [3.537, 9.376, 10.345], [6.335, 3.849, 9.611], [1.863, 0.611, 11.745], [3.558, 1.579, 7.995], [3.666, 2.724, 5.536], [1.577, 2.275, 15.094], [4.922, 9.759, 9.592], [1.001, 9.991, 18.732], [4.324, 0.111, 5.921], [2.386, 6.914, 6.142], [5.187, 4.408, 6.593], [7.48, 7.823, 8.028], [1.869, 6.418, 15.732], [4.714, 9.126, 6.466], [2.556, 3.998, 7.449], [2.395, 4.94, 15.345], [1.676, 2.182, 11.436], [7.131, 4.849, 14.084], [6.74, 3.203, 14.143], [6.7, 4.818, 6.97], [1.29, 4.928, 7.861], [0.199, 2.546, 10.876], [8.845, 9.445, 9.534], [6.44, 5.738, 24.476], [1.189, 8.492, 22.715], [4.66, 6.01, 20.389], [1.181, 5.764, 22.524], [9.498, 8.519, 17.07], [2.968, 1.907, 20.506], [3.013, 6.968, 16.768], [4.693, 8.494, 22.704], [4.692, 0.518, 22.519], [6.44, 0.488, 24.471], [4.816, 9.819, 18.857], [2.937, 5.739, 24.47], [9.942, 9.612, 23.013], [8.188, 1.774, 24.108], [6.439, 4.64, 20.821], [8.188, 7.023, 24.106], [1.216, 0.698, 20.387], [4.519, 4.636, 18.807], [2.993, 4.616, 20.869], [4.689, 1.776, 24.102], [4.688, 3.242, 22.713], [4.64, 0.645, 20.401], [1.259, 4.626, 18.99], [9.939, 8.176, 24.54], [9.927, 7.17, 20.697], [8.249, 0.773, 20.403], [6.437, 8.179, 24.527], [8.2, 6.06, 20.485], [4.689, 7.028, 24.097], [8.104, 9.958, 18.793], [6.437, 2.929, 24.537], [4.324, 8.281, 13.706], [1.185, 3.239, 22.712], [9.936, 5.734, 24.476], [8.195, 8.488, 22.715], [8.207, 9.952, 16.573], [9.934, 4.358, 23.006], [9.936, 2.927, 24.533], [6.444, 1.796, 20.604], [9.935, 4.637, 20.894], [9.95, 8.592, 19.14], [2.936, 4.36, 23.006], [9.909, 9.87, 20.825], [2.943, 8.178, 24.527], [6.441, 8.548, 19.194], [9.943, 0.486, 24.485], [10.022, 3.423, 19.231], [9.863, 3.72, 17.129], [2.937, 2.928, 24.533], [2.942, 9.611, 23.002], [8.195, 0.513, 22.528], [4.69, 5.763, 22.52], [3.006, 7.141, 20.357], [1.188, 1.775, 24.105], [2.944, 0.487, 24.469], [4.724, 1.834, 18.593], [6.463, 9.812, 20.849], [6.395, 7.168, 20.693], [2.869, 3.353, 19.09], [6.439, 4.36, 23.007], [8.186, 3.235, 22.713], [1.186, 7.025, 24.104], [1.149, 2.093, 18.746], [10.0, 1.888, 20.67], [8.187, 5.763, 22.524], [1.233, 6.095, 20.394], [8.378, 2.196, 18.826], [2.916, 9.918, 20.82], [1.185, 0.516, 22.524], [3.115, 10.28, 16.846], [6.446, 9.611, 23.002], [4.976, 0.482, 16.937], [6.455, 4.122, 16.966], [7.013, 1.266, 16.802], [8.43, 2.713, 16.12], [5.005, 5.658, 16.746], [1.296, 0.999, 16.814], [4.121, 3.404, 14.651], [2.082, 3.286, 12.54], [3.313, 6.221, 12.375], [6.882, 6.869, 16.353], [5.775, 5.691, 14.369], [6.148, 9.321, 16.721], [8.932, 6.172, 16.909], [2.888, 8.503, 18.483], [0.352, 6.312, 16.211], [8.161, 7.393, 18.882], [6.475, 3.285, 19.017], [7.884, 9.29, 14.672], [9.629, 0.831, 16.201], [0.981, 7.356, 18.775], [8.389, 4.835, 18.89], [3.894, 4.257, 12.019], [6.239, 8.148, 14.568], [1.936, 7.312, 14.402]]}, "structure_after_r2SCAN": {"cell_angstrom": [10.5, 10.5, 30.0], "elements": "O O Si O O O O Si O O O Si O O O Si O Si Si O O O O O O O Si O Si Si O O O Si O O Si O Si O Si O O O O Si O O Si O Si O O O O Si O O Si O O Si Si O O Si Si O Si Si O O O O Hf O O O O O O O O O Hf Hf O Hf Hf O O Hf O Hf O O O Hf O Hf Hf O O O O O O Hf Hf O O O Hf Hf O O Hf O Hf O O Hf O O O Hf O O O O Hf Hf O Hf O O O Hf O O O O Hf Hf O O Ce Ce Eu O O O O O O Ce Eu O O Ce O O O O Ce Ce O", "tags": "10001001100001100100101100100110101011111001100111110011100001001111001122121112221222121112211211212121222122111212121122221221111222112111212111111111111111111111111", "positions_angstrom": [[6.286, 9.01, 10.149], [10.329, 9.98, 5.685], [3.38, 1.358, 6.388], [6.757, 5.049, 8.582], [0.908, 9.384, 10.072], [6.169, 8.656, 5.885], [4.841, 9.188, 8.067], [3.218, 7.686, 13.231], [5.551, 1.282, 15.151], [3.032, 5.545, 5.46], [8.821, 7.913, 5.761], [7.364, 7.682, 6.428], [7.902, 3.769, 6.613], [7.974, 7.065, 10.538], [3.785, 3.748, 17.186], [0.332, 0.782, 6.503], [10.494, 8.426, 7.793], [4.132, 2.088, 9.372], [10.331, 9.633, 8.882], [9.469, 2.91, 8.609], [8.818, 4.952, 15.155], [4.723, 3.605, 9.209], [6.34, 4.882, 11.003], [5.037, 0.839, 9.843], [10.488, 4.592, 6.905], [1.016, 7.548, 5.494], [10.082, 3.653, 9.911], [3.54, 8.05, 6.122], [9.413, 3.357, 7.048], [7.843, 5.588, 11.198], [5.535, 7.178, 18.8], [0.295, 0.471, 8.107], [2.929, 2.462, 10.408], [10.304, 8.426, 6.163], [7.943, 5.71, 12.816], [1.853, 0.997, 6.068], [2.135, 9.588, 11.094], [5.148, 2.479, 12.632], [3.171, 3.582, 15.69], [9.049, 4.629, 10.697], [5.608, 2.547, 14.183], [9.912, 2.078, 6.181], [6.963, 6.157, 6.125], [7.13, 2.577, 9.812], [0.813, 4.629, 9.382], [3.625, 4.202, 6.226], [1.872, 6.428, 7.625], [2.181, 8.515, 12.289], [7.648, 8.336, 9.554], [3.56, 9.355, 10.353], [6.326, 3.876, 9.634], [1.881, 0.551, 11.79], [3.558, 1.579, 7.995], [3.666, 2.724, 5.536], [2.336, 2.237, 15.512], [4.939, 9.739, 9.592], [1.515, 9.968, 18.909], [4.324, 0.111, 5.921], [2.386, 6.914, 6.142], [5.187, 4.408, 6.593], [7.48, 7.823, 8.028], [2.293, 6.479, 15.842], [4.714, 9.126, 6.466], [2.556, 3.998, 7.449], [2.543, 4.996, 15.274], [1.724, 2.124, 11.471], [7.5, 4.983, 14.205], [7.079, 3.359, 14.208], [6.7, 4.818, 6.97], [1.29, 4.928, 7.861], [0.27, 2.532, 10.878], [8.847, 9.454, 9.538], [7.059, 5.642, 24.609], [1.809, 8.396, 22.849], [5.258, 5.972, 20.598], [1.801, 5.668, 22.657], [9.976, 8.568, 17.247], [3.554, 1.863, 20.69], [3.556, 6.898, 16.825], [5.313, 8.397, 22.837], [5.312, 0.422, 22.652], [7.059, 0.391, 24.605], [5.521, 9.881, 18.978], [3.557, 5.643, 24.603], [10.562, 9.515, 23.146], [8.807, 1.678, 24.242], [7.114, 4.548, 20.969], [8.808, 6.927, 24.239], [1.84, 0.675, 20.537], [5.217, 4.62, 19.065], [3.606, 4.532, 21.011], [5.309, 1.68, 24.236], [5.308, 3.146, 22.846], [5.218, 0.634, 20.549], [1.839, 4.585, 19.155], [10.559, 8.08, 24.674], [10.512, 7.09, 20.862], [8.848, 0.706, 20.554], [7.057, 8.083, 24.661], [8.819, 5.953, 20.631], [5.309, 6.932, 24.23], [8.603, 9.919, 18.934], [7.057, 2.832, 24.67], [4.628, 8.425, 13.624], [1.805, 3.143, 22.846], [10.556, 5.638, 24.609], [8.815, 8.392, 22.848], [8.615, 9.925, 16.699], [10.554, 4.262, 23.139], [10.556, 2.83, 24.666], [7.017, 1.693, 20.692], [10.519, 4.54, 21.023], [10.519, 8.532, 19.322], [3.555, 4.264, 23.139], [10.475, 9.797, 20.972], [3.562, 8.082, 24.66], [7.027, 8.49, 19.444], [10.562, 0.39, 24.618], [10.642, 3.352, 19.32], [10.413, 3.46, 17.197], [3.556, 2.832, 24.666], [3.562, 9.515, 23.135], [8.814, 0.416, 22.661], [5.31, 5.667, 22.653], [3.583, 7.044, 20.587], [1.807, 1.679, 24.238], [3.563, 0.391, 24.603], [5.145, 1.899, 18.721], [7.069, 9.731, 21.037], [7.0, 7.074, 20.897], [3.488, 3.356, 19.275], [7.059, 4.264, 23.14], [8.805, 3.139, 22.846], [1.806, 6.929, 24.238], [1.849, 2.063, 18.83], [10.654, 1.819, 20.765], [8.806, 5.667, 22.657], [1.8, 6.035, 20.558], [8.979, 2.127, 19.031], [3.536, 9.849, 20.905], [1.804, 0.42, 22.657], [3.636, 10.275, 17.035], [7.065, 9.515, 23.135], [5.443, 0.567, 17.096], [7.064, 4.165, 17.104], [7.496, 1.276, 17.044], [8.897, 2.719, 16.133], [5.482, 5.63, 17.005], [1.634, 0.791, 16.946], [4.521, 3.672, 14.721], [2.145, 3.167, 12.639], [3.574, 6.25, 12.519], [7.321, 6.986, 16.676], [6.216, 5.87, 14.686], [6.513, 9.422, 16.641], [9.319, 6.269, 17.028], [3.499, 8.503, 18.722], [0.814, 6.434, 16.456], [8.735, 7.358, 19.104], [7.092, 3.223, 19.132], [8.333, 9.045, 14.869], [9.957, 0.762, 16.079], [1.57, 7.341, 18.978], [9.049, 4.803, 18.971], [3.946, 4.211, 12.2], [6.488, 8.245, 14.712], [2.352, 7.475, 14.582]]}, "run_times": ["melt and quench of 2 cells with the learned potential PET-MAD, 64 runs (167 atoms): 2,068 to 5,262 s each on 4 vCPUs (AMD EPYC, Intel Xeon).", "r²SCAN relaxation in VASP, 128 runs (167 atoms): 1,281 to 13,931 s each on 16 vCPUs (AMD EPYC, Intel Xeon).", "HSE06 single point in VASP, 4 runs (167 atoms): 1,666 to 3,541 s each on 16 vCPUs (AMD EPYC, Intel Xeon)."]}